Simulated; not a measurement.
{"formula": "SrAg2Si2", "space_group": "I4/mmm", "property": "Seebeck coefficient against doping and temperature", "of": {"carriers": "holes"}, "method": {"name": "Boltzmann equation at a constant relaxation time, on r²SCAN's bands with spin–orbit coupling", "program": "The DFT code and BoltzTraP2 26.3.1", "known_error": "In our tests on six undoped semimetals at 300 K, it had the wrong sign in four, and missed the measured coefficients by 9 to 177 μV/K. In later tests with the DFT code on ScAs and WSi₂, whose bands overlap by over 1 eV, it had the right signs, and missed their small coefficients by up to 7 μV/K. Our only test on a doped crystal whose bands overlap by over 0.1 eV in r²SCAN was Cu₃SbSe₄, which is really a semiconductor, and there it missed measured coefficients by up to 340 μV/K."}, "notes": ["Each mass is that of one parabolic band with as many holes and the same conductivity or Seebeck coefficient. Those are of the holes alone, and count the undoped crystal's own among them. The Seebeck mass is null where no such band was found.", "The values without an axis are for grains of all orientations side by side.", "While one sign of carrier conducts, the coefficient depends on how the relaxation time changes with energy, and not on its length. The second set of values has scattering in proportion to the density of states, which in doped crystals missed measurements by more, nearly always falling short, and sometimes had the wrong sign. Among undoped semimetals it had the measured sign in CoSi, NbP, NbAs, TaAs and ScAs, but on r²SCAN's bands not in Fe₂VAl.", "Doping only moves the Fermi level in the static crystal's bands, which is crude at 10²¹ per cm³. Phonon drag and polarons are left out, and whether the crystal can be so doped or so heated isn't calculated."], "caution": "Some of these results are doubtful; see the notes after them.", "structure": {"cell": {"a": 4.386, "c": 10.506}, "sites": [["Sr", "2a", 0, 0, 0], ["Ag", "4d", 0, 0.5, 0.25], ["Si", "4e", 0, 0, 0.3891]], "relaxed_in": "r²SCAN", "starting_structure": "a measured one from the Crystallography Open Database"}, "values": {"net_doping_per_cm3": [1e+18, 1e+19, 1e+20, 1e+21], "seebeck_coefficient_microvolt_per_K": {"300 K": [0, 0, 0, -1], "600 K": [0, 0, 0, 0], "900 K": [1, 1, 1, 1]}, "seebeck_coefficient_with_scattering_by_density_of_states_microvolt_per_K": {"300 K": [0, 0, 0, -2], "600 K": [-2, -2, -2, -5], "900 K": [-3, -3, -3, -6]}, "seebeck_coefficient_by_axis_microvolt_per_K": {"a": {"300 K": [-1, -1, -1, -1], "600 K": [-2, -2, -2, -2], "900 K": [-2, -2, -3, -3]}, "c": {"300 K": [1, 1, 1, 1], "600 K": [3, 3, 3, 3], "900 K": [6, 6, 6, 6]}}, "conductivity_over_relaxation_time_1e18_per_ohm_m_s": {"300 K": [580, 580, 580, 580], "600 K": [580, 580, 580, 580], "900 K": [580, 580, 580, 580]}, "conductivity_over_relaxation_time_by_axis_1e18_per_ohm_m_s": {"a": {"300 K": [510, 510, 510, 500], "600 K": [510, 510, 510, 500], "900 K": [500, 500, 500, 500]}, "c": {"300 K": [730, 730, 730, 730], "600 K": [730, 730, 730, 740], "900 K": [730, 730, 730, 740]}}, "undoped_seebeck_coefficient_microvolt_per_K": {"300 K": 0, "600 K": 0, "900 K": 1}, "undoped_seebeck_coefficient_with_scattering_by_density_of_states_microvolt_per_K": {"300 K": 0, "600 K": -2, "900 K": -3}, "undoped_seebeck_coefficient_by_axis_microvolt_per_K": {"a": {"300 K": -1, "600 K": -2, "900 K": -2}, "c": {"300 K": 1, "600 K": 3, "900 K": 6}}, "undoped_conductivity_over_relaxation_time_1e18_per_ohm_m_s": {"300 K": 580, "600 K": 580, "900 K": 580}, "undoped_conductivity_over_relaxation_time_by_axis_1e18_per_ohm_m_s": {"a": {"300 K": 510, "600 K": 510, "900 K": 500}, "c": {"300 K": 730, "600 K": 730, "900 K": 730}}, "undoped_carriers_of_each_sign_per_cm3": {"300 K": 6.6e+21, "600 K": 6.6e+21, "900 K": 6.6e+21}, "fermi_level_below_the_valence_band_top_eV": {"300 K": [1.87, 1.87, 1.87, 1.94], "600 K": [1.87, 1.87, 1.87, 1.94], "900 K": [1.86, 1.87, 1.87, 1.94]}, "conductivity_mass_in_electron_masses": {"300 K": [0.58, 0.58, 0.58, 0.6], "600 K": [0.58, 0.58, 0.58, 0.6], "900 K": [0.58, 0.58, 0.58, 0.6]}, "seebeck_mass_in_electron_masses": {"300 K": [null, null, null, null], "600 K": [0.48, 0.48, 0.48, 0.51], "900 K": [0.54, 0.54, 0.54, 0.56]}, "highest_power_factor_over_relaxation_time_1e10_W_per_m_K2_s": {"900 K": 0.058}, "doping_at_that_power_factor_per_cm3": {"900 K": 1e+17}, "seebeck_coefficient_at_that_power_factor_microvolt_per_K": {"900 K": 1}, "overlap_of_these_bands_eV": 3.36}, "ground_state": {"method": "r²SCAN", "program": "dft", "energy_above_hull_meV_per_atom": 9, "magnetic_order": "none"}, "notes_on_the_results": {"notes": ["The undoped crystal's own electrons and holes change the coefficient by 10 μV/K or more up to 10²⁰ per cm³ at 300 K, up to 10²¹ at 600 K and up to 10²¹ at 900 K, and the second set's often at heavier doping and lower temperature too. Those values hang on the overlap, and on giving electrons and holes the same relaxation time. r²SCAN can close a real gap.", "The bands have an overlap of 3.36 eV, against an overlap of 3.23 eV without spin–orbit coupling. A narrow gap or an overlap can change much with the method, and these results with it.", "Within 0.3 eV of their top, the valence bands have maxima at a point near k = (0.14, 0.12, 0.99) (4 valleys). Here k is in the reciprocal axes of the conventional cell. Valleys with a barrier of under 15 meV between them count as one.", "BoltzTraP2 interpolated the bands from 803 k-points that symmetry leaves distinct, and misses further points in and around the overlap by about 9 meV.", "If the real crystal has a gap, even HSE06 may leave it too narrow or closed, since the structure was relaxed without one, which can move the bonds that set it.", "The undoped values hang on the overlap, and the coefficient above all on the assumption that electrons and holes have the same relaxation time. At 900 K the two sets disagree even in its sign, so the bands alone don't settle it.", "The highest power factor is sought among the dopings of 10¹⁷ to 10²¹ per cm³ that give the coefficient the carriers' own sign, and leave the Fermi level within 0.5 eV of the overlap. At 900 K it is still rising at one of those limits. At 300 and 600 K there is no such doping. At 900 K its coefficient is under 100 μV/K in size, so the carriers' own conduction of heat would leave a poor thermoelectric."]}, "run_times": {"this_property": ["r²SCAN+SOC single point with band energies, 4 runs (5 atoms, 512 k-points): from 9 s (bands at 48 k-points) to 25 s (bands at 258 k-points) on 16 vCPUs (AMD EPYC), summing to 69 s.", "BoltzTraP2, band interpolation and Boltzmann transport (5 atoms, 8 bands, 803 irreducible k-points): 32 s on 4 vCPUs (Intel Xeon).", "BoltzTraP2, band interpolation and search for valleys (5 atoms, 8 bands, 803 irreducible k-points): 23 s on 4 vCPUs (Intel Xeon).", "Together these used 22 vCPU-minutes."]}}